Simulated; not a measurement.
{"formula": "SrCu3Sn4O12", "space_group": "Im-3", "property": "core-level binding energy in X-ray photoemission", "of": {"line": "Sr 3d5/2"}, "method": {"name": "HSE06 without the valence electrons' spin–orbit coupling, with a core electron taken out of one atom in a supercell of 80 atoms, and the valence electrons relaxed (ΔSCF)", "program": "dft", "known_error": "In our tests without moments, this calculation in HSE06 put 15 measured lines of elements past Ti too low by 0.4 to 2.8 eV, so only differences between one element's crystals should be set against measurements."}, "notes": ["The spins were started in the crystal's ferromagnetic order.", "Counted from the valence band's top, an energy tells as much of that top as of the atom's charge, and a spectrum that is counted from the Fermi level would lie higher.", "The energies are the calculation's own, with no measured line to set their scale. In the supercell, the DFT code's search for a lower state of the electrons was off. Satellites, vibrations and surfaces are left out.", "The remaining notes are on the crystal's structure and ground state.", "r²SCAN can choose the wrong magnetic order, or give one to a crystal that really has none."], "caution": "The crystal's structure or ground state is in some doubt; see the notes after the results.", "values": {"binding_energy_from_the_valence_band_top_eV": 129.47, "counted_from": "the valence band's top"}, "structure": {"cell": {"a": 7.695}, "sites": [["Sr", "2a", 0, 0, 0], ["Cu", "6b", 0, 0.5, 0.5], ["Sn", "8c", 0.25, 0.25, 0.25], ["O", "24g", 0, 0.1726, 0.3097]], "relaxed_in": "r²SCAN", "starting_structure": "a calculated one from the Materials Project"}, "ground_state": {"method": "r²SCAN", "program": "dft", "energy_above_hull_meV_per_atom": 23, "magnetic_order": "ferromagnetic"}, "notes_on_the_results": {"notes": ["The same calculation in plain r²SCAN gives 131.98 eV. Part of that difference is the core's own, and alike in all of the element's crystals.", "The hole leaves the supercell charged. The DFT code adds 0.40 eV for its periodic images, with the electrons' permittivity of 5.3 that it gives in PBEsol+U.", "The remaining notes are on the crystal's structure and ground state.", "Without a U, the gap in r²SCAN of a compound with moments on an open d shell can be several times too narrow."]}, "run_times": {"this_property": ["HSE06 single point (20 atoms, 32 k-points, spin-polarised): 31 s on 16 vCPUs (AMD EPYC).", "PBEsol+U DFPT permittivity and Born charges with their ground state (20 atoms, 5×5×5 k-mesh, 6×6×6 k-mesh for the field's response in a reduced basis, spin-polarised): 2.4 min on 16 vCPUs (AMD EPYC).", "pydefect, image-charge correction: 2 s on 4 vCPUs (AMD EPYC).", "HSE06 ΔSCF core-level binding energy from a ground state and a core-hole run (80 atoms, 2×2×2 k-mesh, spin-polarised): 12 min on 32 vCPUs (AMD EPYC).", "r²SCAN single point (20 atoms, 32 k-points, spin-polarised): 7 s on 4 vCPUs (Intel Xeon).", "r²SCAN ΔSCF core-level binding energy from a ground state and a core-hole run (80 atoms, 2×2×2 k-mesh, spin-polarised): 76 s on 16 vCPUs (AMD EPYC).", "Together these used 7.3 vCPU-hours."]}}